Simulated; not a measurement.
{"formula": "ScRuAl", "space_group": "Pnma", "property": "plasma frequency and Fermi velocity", "method": {"name": "r²SCAN", "program": "The DFT code and BoltzTraP2 26.3.1", "known_error": "In our tests on 28 metals, its plasma frequencies missed the measured ones by 13% in the median and were mostly too high, most of all in the magnets Fe and FeSn, at 1.7 and 2.6 times the measured."}, "notes": ["BoltzTraP2 interpolated the bands from 184 irreducible k-points. The sums over the Fermi surface are at 300 K, without spin–orbit coupling. The plasma frequency is Drude's, unscreened. All electrons are taken to have one mean free path λ, which isn't calculated. Correlations that make electrons heavier are left out."], "caution": "The crystal's structure or ground state is in some doubt; see the notes after the results.", "structure": {"cell": {"a": 6.528, "b": 3.886, "c": 7.96}, "sites": [["Sc", "4c", 0.0336, 0.25, 0.167], ["Ru", "4c", 0.2651, 0.25, 0.8523], ["Al", "4c", 0.1391, 0.25, 0.547]], "relaxed_in": "r²SCAN", "starting_structure": "a calculated one from the Alexandria database"}, "values": {"plasma_frequency_eV": 3.91, "rms_fermi_velocity_1e5_m_per_s": 4.16, "resistivity_times_mean_free_path_1e-16_ohm_m2": 14.3, "lowest_plasma_frequency_eV": 3.24, "highest_plasma_frequency_eV": 4.88, "resistivity_times_mean_free_path_along_best_axis_1e-16_ohm_m2": 8.44, "resistivity_times_mean_free_path_along_worst_axis_1e-16_ohm_m2": 22.4}, "ground_state": {"method": "r²SCAN", "program": "dft", "energy_above_hull_meV_per_atom": 58, "magnetic_order": "none"}, "notes_on_the_results": {"notes": ["The plasma frequency is 4.88 eV along b, 3.42 along c and 3.24 along a, with a root mean square of 3.91. On their own k-mesh, these sums have 0.57 states per eV and atom at the Fermi level.", "The resistivity times λ is 8.44 × 10⁻¹⁶ Ω m² along b, 21.2 along c and 22.4 along a, with a harmonic mean of 14.3.", "The remaining notes are on the crystal's structure and ground state.", "Another structure of this formula, one from OQMD in space group I4mm, lies 56 meV per atom below the crystal."]}, "run_times": {"this_property": ["r²SCAN single point with band energies, 3 runs (12 atoms, 240 k-points): from 10 s (bands at 75 k-points) to 15 s (bands at 320 k-points) on 16 vCPUs (Intel Xeon), summing to 39 s.", "BoltzTraP2, band interpolation and Boltzmann transport, 2 runs (12 atoms, 6 bands): 5 s (75 irreducible k-points) and 6 s (184 irreducible k-points) on 4 vCPUs (AMD EPYC).", "Together these used 11 vCPU-minutes."]}}